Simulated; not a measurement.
{"film": "amorphous In–Ga oxide (In:Ga = 1:2)", "defect": "a doubly ionised oxygen vacancy", "series": "Oxygen vacancies in whole cells of amorphous In–Ga–Zn oxides, from film to film", "method": "Plane-wave PAW DFT in our DFT code, at the one k-point (¼, ¼, ¼) and at the film's own fixed lattice. r²SCAN found the structures, with the middle of a smooth cutoff at 330 eV in the searches and then at 540 eV. HSE06, DD-PBE0 and HISS are single points at those structures, at 510 eV. DD-PBE0 has 1/ε∞ = 0.284 of exact exchange, by the film's calculated ε∞, and HISS is a double range-separated hybrid. An even number of electrons was relaxed without spin, and then tested for a lower magnetic state in r²SCAN, but not in the hybrids. \"HSE06, relaxed\" has each structure converged again in HSE06. The search alone was at the k-point (½, ½, ½). A site is named by the metals about its O in the perfect film. A vacancy's site is the O's place that is left over when all O are matched to those by the least movement. The vacancy was relaxed at every O, and again with each near O halfway into it. Further starts came from a learned potential, which relaxed nine hard shakes at every O, and annealed the 16 lowest sites for 16 ps at up to 900 K. The neutral vacancy was relaxed at every O and about the lowest ionised forms, with metals drawn together, but had no anneal of its own, which may raise the level. A neutral form counts only if it keeps its electrons, though one that gives them to the conduction band may lie lower. A minimum or a hop wasn't kept if its atoms that move over 0.5 Å (16 or more, for a neutral form) form a chain across the cell, and so join their own images. A glass can relax for good when it's disturbed. So at low or limiting minima the defect was undone and the film relaxed, and any gain of over 0.05 eV was added back there, and at each minimum that is nearer to that film than to the first. That test can miss a gain, so a low site may still owe some of its depth to one. It can also find a gain that a form hadn't taken, which puts that form too high. A vacancy's O was put back in its own place and in other holes, 24 of them for the lowest sites. A minimum's chain across the cell was counted from the first film. But once the search had ended, up to two refused minima of charge +2 were tested further, if they lay over 0.05 eV under the lowest and had no chain as counted from a film that had relaxed for good. Each was kept if it stayed that low after more tests for a gain, and also after allowing for its change against plain vacancies in a cell four times as large. A gain that those tests found was also added back at any kept minimum that is nearer to its film than to every earlier one. The table's energies are r²SCAN single points at 540 eV on the search's structures. An O's lowest minimum may also be one that the search for hops came upon, and the low sites were searched hardest. The cell's lowest were relaxed again at 540 eV. A linear fit of ours, of the hybrids' energies to interatomic distances, then picked any further minima of charge +2 that a hybrid might put under the lowest, and up to three of those were converged too. One was passed over if it lay in another relaxed film, or if its own or a neighbour's undoing showed a gain in r²SCAN, or by that fit one of over half its depth in a hybrid. No value is the fit's. A formation energy has the Fermi level at the same method's conduction edge, with the atoms at rest, counts O from ½O₂ and H from ½H₂, and has Kumagai and Oba's correction for a charge's images, as the mean over the cell's converged structures at that charge. The level is the Fermi level at which the lowest forms that were found at the two charges tie, wherever they lie in the cell. It's counted from that edge, so one in the gap is negative. Lengths, charges and harmonic wavenumbers are r²SCAN's. In, Ga and Zn count as bonded to O within 2.65, 2.35 and 2.5 Å, and to H within 2.45, 2.2 and 2.25. A bond to O is broken or made if it passes that by 0.15 Å on both sides.", "film's_making": "The film is modelled by 8 cubic, periodic and stoichiometric cells of 180 atoms, with no surface and no hydrogen of their own. A learned potential cooled each from a melt, at 10 K/ps from 1,900 to 700 K, at no pressure. r²SCAN relaxed the cells to zero pressure, though a cube keeps a shear stress of about 1 GPa, and aged them: it put a vacancy (neutral, and +2) or a proton at each O, or a hydride beside each metal atom, relaxed, undid that and relaxed again, and kept any form that was over 0.04 eV lower with no O–O or metal–metal bond. A wider search can still find lower ones. A sputtered or ALD film isn't made so, and its structure may differ.", "known_errors": "In six cells of different compositions, r²SCAN's search for the ionised vacancy went on with more starts at every O, about 65% more hops and a longer anneal at 1,000 K, which lowered the lowest site in two, by 0.05 and 0.15 eV (2 and 10% of the long-range barrier). None of those cells was of lowered density. A minimum that is nearer to several relaxed films than to the first takes the greatest of their gains, which may be too much. At the search's own sites every method takes r²SCAN's gain, which the lowest has in about a third of the cells. Some of a site's depth in a hybrid may be a gain of the film's that r²SCAN lacks. The remaining tests were of defects at single sites in such films. Forms in five compositions were relaxed again in cells eight times as large, in r²SCAN at the lower cutoff and with no new search. Some bare vacancies then gave their electrons to the band, and fell by 0.4 to 1.5 eV (30% of r²SCAN's gap or more), so the small cell can hold forms that a film wouldn't. They were all three neutral ones whose filled level lay within 0.3 eV of the conduction edge, three of 13 from there to 0.7, and seven of nine at +1 within 0.6, but none of 13 deeper forms. With electrons kept at the defect, 39 levels moved by 0.05 eV (root mean square; 4% of that gap), and 81 formation energies by 0.06, but 20 others, in which more than five atoms move over 0.5 Å, by 0.18 (15%). At the same structures, 16 r²SCAN levels differed in VASP by 0.04 eV, and 40 formation energies by 0.07 (root mean squares; 3 and 5% of the gap). From each method's conduction edge, 29 levels lay on average 0.57 eV higher in r²SCAN than in the RPA with G₀W₀'s edge, and 0.40 higher in HSE06 (19 and 14% of G₀W₀'s gap). DD-PBE0's and HISS's differed from the RPA's by 2 and 5% of it (root mean squares), though their gaps are 17% wider.", "lab_check": "We found no measured thermodynamic level or formation energy of this defect in an amorphous film, so those and their trends with composition are unchecked. In crystalline ZnO, each method makes the vacancy deep, with no stable +1 charge, as is observed. Its filled level's depth there was 32% (1.0 eV) less than its absorption peak's energy in HSE06, which misses our bar of 0.8 eV, and 9 to 11% less in DD-PBE0 and HISS. With no bar set, 53 neutral vacancies' filled levels in amorphous InGaZnO₄ were compared with the mean optical depths of states in two sorts of transistor, which were put down to vacancies only by comparison with DFT. On average HSE06's were 17 and 31% too shallow, DD-PBE0's 36 and 13% too deep, and HISS's within 15%. HSE06's gap of amorphous InGaZnO₄ is 21% under measured ones, and DD-PBE0's and HISS's are 8 to 9% over.", "cell": {"name": "cell 4", "atoms": "In24 Ga48 O108", "side_Å": 13.1, "film's_density_g/cm³": 5.82, "defects_per_cm³": "4e+20"}, "table_in_r²SCAN": {"columns": "the O that was taken out and its metals; after a plain relaxation, the O whose place is vacant, the furthest move of an atom in Å and the energy; and the energy of the lowest minimum that was found with the first O's place vacant. Energies are in eV, over the table's lowest.", "rows": ["72 InGa2 72 1.2 1.16 1.04", "73 Ga3 73 1.0 3.08 3.08", "74 In3Ga 74 0.7 2.13 2.13", "75 In3 75 0.9 1.28 0.65", "76 InGa2 142 2.6 0.77 none", "77 Ga3 77 1.0 1.17 1.17", "78 In2Ga2 93 2.0 0.94 0.82", "79 In3Ga 79 0.8 1.90 1.76", "80 InGa2 80 1.7 1.17 1.17", "81 InGa3 81 1.0 0.76 0.67", "82 InGa2 172 2.0 0.40 none", "83 In2Ga 83 1.4 0.91 0.38", "84 InGa2 84 1.0 1.27 0.81", "85 InGa2 85 1.0 1.16 1.09", "86 Ga3 86 0.8 2.30 2.30", "87 InGa2 87 0.9 0.96 0.91", "88 Ga3 88 1.0 0.52 0.35", "89 In2Ga2 89 1.5 2.08 1.84", "90 InGa2 90 1.2 1.09 0.25", "91 In2Ga 91 0.8 2.39 2.35", "92 Ga3 92 1.2 2.14 2.14", "93 InGa3 93 1.2 0.41 0.35", "94 Ga3 94 1.6 2.30 2.30", "95 In2Ga2 122 2.8 1.07 none", "96 Ga3 96 0.9 1.09 0.41", "97 Ga3 97 1.0 0.46 0.19", "98 In2Ga 98 0.9 1.78 1.78", "99 Ga3 99 1.0 1.68 1.58", "100 In2Ga 100 1.2 3.62 3.62", "101 In2Ga2 101 0.6 2.49 2.49", "102 In3 102 0.6 1.52 1.30", "103 Ga3 103 1.4 0.92 0.78", "104 Ga3 104 1.1 2.12 1.38", "105 InGa2 105 1.0 3.38 3.38", "106 Ga3 106 0.8 2.14 2.14", "107 InGa2 124 2.2 1.23 0.63", "108 In4 108 0.8 2.13 2.13", "109 InGa2 109 0.8 2.76 2.05", "110 In2Ga2 110 0.6 1.01 1.01", "111 InGa2 83 2.1 0.38 none", "112 In2Ga 78 1.7 1.48 1.56", "113 In3Ga 113 0.5 1.58 1.58", "114 InGa2 114 1.2 2.48 1.48", "115 InGa3 115 1.0 1.42 1.22", "116 InGa2 116 0.6 2.41 1.99", "117 InGa2 117 0.6 3.29 3.29", "119 Ga3 119 1.2 1.89 1.89", "120 Ga3 120 1.1 2.40 2.40", "121 In2Ga 121 1.1 1.76 1.60", "122 In2Ga2 122 1.0 1.07 0.93", "123 InGa2 81 1.4 1.54 1.37", "124 In4 124 1.1 1.23 1.17", "125 InGa2 125 1.1 2.75 2.75", "126 In2Ga2 145 1.4 1.90 1.86", "127 In3Ga 131 1.4 1.40 none", "128 Ga3 128 0.7 2.12 1.58", "129 InGa2 121 2.6 1.76 none", "130 Ga3 130 1.4 2.16 0.70", "131 InGa2 131 1.0 1.18 1.18", "132 In2Ga 132 0.9 1.48 1.48", "133 Ga3 122 2.9 1.08 none", "134 InGa2 134 1.2 3.32 3.32", "135 InGa2 135 1.1 0.80 0.80", "136 InGa2 175 2.5 1.25 none", "137 In2Ga2 137 1.2 1.90 1.85", "138 InGa2 138 0.9 1.71 1.66", "139 InGa2 110 2.5 1.65 3.17", "140 Ga3 140 1.0 2.12 2.06", "141 In2Ga 141 1.2 2.43 2.43", "142 Ga3 142 0.8 0.78 0.28", "143 In2Ga 143 1.4 1.95 1.95", "144 InGa 144 1.3 2.17 2.17", "145 InGa2 145 0.7 1.38 1.38", "146 InGa 146 0.9 1.10 0.89", "147 In2Ga 147 1.4 2.58 2.58", "148 In2Ga2 148 0.4 2.16 2.16", "149 InGa2 149 1.0 2.12 2.12", "150 InGa2 150 0.9 0.90 0.90", "151 In2Ga 151 1.1 2.21 1.40", "152 Ga3 152 1.3 2.14 2.06", "153 InGa2 153 1.2 1.67 1.55", "154 InGa2 154 1.5 2.25 2.25", "155 InGa2 97 2.0 0.55 1.83", "156 In2Ga2 156 1.1 0.61 0.61", "157 Ga3 96 1.8 0.59 0.47", "158 In3Ga 158 1.2 1.59 1.59", "159 In3Ga 159 0.8 2.41 1.64", "160 In3Ga 160 1.6 1.69 1.68", "161 Ga3 177 1.9 1.08 none", "162 InGa2 142 2.2 0.78 1.61", "163 Ga3 163 0.5 2.40 2.23", "164 InGa2 97 1.6 0.50 0.62", "165 In2Ga 165 0.8 1.60 1.42", "166 InGa3 166 1.0 1.04 0.99", "167 Ga3 167 2.3 2.20 1.27", "168 In2Ga 168 0.9 1.51 1.51", "169 In2Ga2 169 0.6 1.75 1.75", "170 In2Ga 170 1.1 2.29 1.79", "171 Ga3 121 1.9 1.60 1.33", "172 Ga3 172 0.9 0.17 0.00", "173 Ga3 72 1.5 1.04 1.14", "174 In2Ga2 174 0.7 0.89 0.89", "175 InGa2 175 1.2 0.51 0.43", "176 Ga3 176 1.3 1.32 1.26", "177 Ga3 177 1.1 1.41 1.08", "178 In2Ga2 178 0.3 1.54 1.54", "179 In2Ga2 179 0.5 3.14 2.79"], "after_a_plain_relaxation": {"mean_eV": 1.62, "standard_deviation_eV": 0.74, "mean_by_metals_eV": {"InGa3": "0.90 at 4 sites", "InGa2": "1.53 at 33 sites", "Ga3": "1.60 at 29 sites", "In2Ga2": "1.61 at 14 sites", "In3Ga": "1.82 at 7 sites", "In2Ga": "2.00 at 14 sites"}}}, "O_whose_plain_relaxation_failed_or_spanned_the_cell": {"In2Ga": 1}, "cell's_gap_eV": {"r²SCAN": 1.86, "HSE06": 2.96, "DD-PBE0": 4.0, "HISS": 3.95, "HSE06, relaxed": 3.01}, "lowest_at_charge_+2": [{"site": "O 172 (Ga3)", "its_metals_in_the_perfect_film_(and_how_many_O_each_has)": "Ga at 1.79 Å (4 O), Ga at 1.87 Å (4 O), Ga at 2.08 Å (5 O)", "film's_change": {"furthest_move": "Ga by 2.41 Å", "move_over_0.5_Å": "3 Ga, 8 O and 1 In", "bonds_broken": "1 In–O and 6 Ga–O", "bonds_made": "5 In–O and 6 Ga–O"}, "atoms_within_3.5_Å_xyz": "O 1.32 -1.51 0.57; Ga 1.42 -0.16 1.81; Ga -0.37 -2.26 0.21; O -1.11 -1.70 -1.41; O 2.13 1.19 0.76; O -0.05 0.48 2.65; O -2.29 0.97 1.27; O -0.04 0.79 -2.72; O -1.47 -1.89 1.61; O -1.77 2.48 -1.13; Ga -1.85 -0.27 2.68; Ga -1.75 2.68 0.95; Ga 1.66 2.95 0.47; O -0.02 3.31 1.09; Ga 3.40 0.68 -0.46", "formation_energy_eV": {"r²SCAN": 2.05, "HSE06": 2.18, "DD-PBE0": 3.08, "HISS": 3.16, "HSE06, relaxed": 2.25}, "notes": ["The site and the change that are given are counted from the first film, by which this form spans the cell. It lies nearer to a film that has itself relaxed, in which it's the vacancy of an O on InGa2, 7.3 Å from that site, and moves 6 atoms by over 0.5 Å. It was kept after the search had ended, so no hop from it or neutral form about it was tried, and the barrier and D take the search's way across, which wasn't sought in its own film.", "In r²SCAN at the search's settings it lies 0.10 eV (8% of the long-range barrier) under the lowest site that the search kept. Relaxed again in a cell four times as large, where its form may change, it falls by 0.02 eV (2%) against plain vacancies, which isn't included.", "Its own film has gained 0.43 eV in the search's r²SCAN, and at the higher cutoffs 0.44 eV in r²SCAN, 0.30 eV in HSE06, 0.30 eV in DD-PBE0 and 0.25 eV in HISS. Each method had its own gain added back, with HSE06's for relaxed HSE06. For D that gain is a free energy, with both films' vibrations, and is never under zero. The search's own sites lack those corrections, so their shares of the time don't quite compare, and for D at the edge the neutral form has the vibrations of the lowest of them."]}, {"site": "O 172 (Ga3)", "its_metals_in_the_perfect_film_(and_how_many_O_each_has)": "Ga at 1.79 Å (4 O), Ga at 1.87 Å (4 O), Ga at 2.08 Å (5 O)", "film's_change": {"furthest_move": "O by 0.99 Å", "move_over_0.5_Å": "7 O and 2 Ga", "bonds_broken": "6 Ga–O", "bonds_made": "1 In–O and 3 Ga–O"}, "atoms_within_3.5_Å_xyz": "O 1.37 -1.56 0.55; Ga -0.34 -2.25 0.19; O -1.04 -1.45 -1.44; Ga 1.38 -0.24 1.83; Ga -1.73 0.76 -1.77; O 2.15 1.18 0.88; O -0.12 0.47 2.58; O -1.26 2.29 -0.84; O -1.46 -1.86 1.56; O -2.46 1.01 1.30; O -0.09 0.82 -2.86; Ga -1.67 2.63 1.08; Ga -1.98 -0.28 2.65; Ga 1.63 2.95 0.74; Ga 3.34 0.79 -0.44", "formation_energy_eV": {"r²SCAN": 2.15, "HSE06": 2.45, "DD-PBE0": 3.37, "HISS": 3.51, "HSE06, relaxed": 2.5}, "notes": ["Here or in a minimum beside it the film itself has relaxed for good, for which 0.10 eV, from the search, was added to every method's energy."]}], "lowest_at_charge_0,_from_228_starts": [{"site": "O 174 (In2Ga2)", "trapped_electrons": {"of_the_highest_filled_level": "Ga with 3 O has 21% (and gains 0.60 e), In with 4 O has 19% (and gains 0.56 e)", "closest_of_those_metals": "Ga–In at 2.59 Å, against 3.41 in the perfect film"}, "film's_change": {"furthest_move": "Ga by 0.58 Å", "move_over_0.5_Å": "1 Ga", "bonds_broken": "1 Ga–O", "bonds_made": "1 Ga–O"}, "atoms_within_3.5_Å_xyz": "Ga 0.01 -1.23 -1.04; In -1.26 0.97 -0.54; O -0.11 -2.23 0.62; Ga 0.70 -1.21 1.93; O 1.89 -0.89 -1.20; In 2.21 1.02 -0.46; O 2.04 -0.03 1.47; O 0.60 2.12 -1.33; O -0.72 -0.34 2.70; O -0.92 2.50 1.08; O -3.24 0.53 0.02; O -0.27 -2.47 -2.37; O -2.64 -2.02 -0.95", "formation_energy_eV": {"r²SCAN": 2.97, "HSE06": 2.72, "DD-PBE0": 2.77, "HISS": 3.0, "HSE06, relaxed": 2.72}}, {"site": "O 112 (In2Ga)", "trapped_electrons": {"of_the_highest_filled_level": "Ga with 3 O has 24% (and gains 0.76 e), In with 4 O has 14% (and gains 0.42 e)", "closest_of_those_metals": "Ga–In at 2.69 Å, against 3.44 in the perfect film"}, "film's_change": {"furthest_move": "O by 0.55 Å", "move_over_0.5_Å": "1 O", "bonds_broken": "2 Ga–O"}, "atoms_within_3.5_Å_xyz": "Ga -0.60 0.45 1.08; In 1.60 0.82 -0.42; In -0.96 -1.32 -1.73; O 0.60 0.11 -2.30; O -1.66 -0.93 1.65; O 0.73 -2.33 -0.91; O -2.19 1.74 0.79; O 0.00 1.27 2.69; O -2.66 0.13 -1.48; O -0.30 2.80 -1.59; O 3.20 -0.49 -0.04; O 2.31 2.19 1.13", "formation_energy_eV": {"r²SCAN": 3.0, "HSE06": 2.77, "DD-PBE0": 2.82, "HISS": 3.08, "HSE06, relaxed": 2.76}}], "level_(+2/0)_from_the_conduction_edge_eV": {"r²SCAN": 0.46, "HSE06": 0.27, "DD-PBE0": -0.16, "HISS": -0.08, "HSE06, relaxed": 0.24}, "methods_agree_on_its_sign": false, "notes": ["The defect was undone at 40 minima of charge +2, and gains of up to 0.59 eV were added back at 108 of all 586.", "In the search's r²SCAN a refused minimum lay 0.15 eV (12% of the long-range barrier) under the lowest site, in a film that had relaxed for good, with the gain that was then known added back. It wasn't kept, as its own or a neighbouring minimum's test found a still lower film, though it may not have taken all that gain."], "run_times": ["rough r²SCAN relaxations of a search, in our DFT code, 94 runs (179 atoms): 168 to 1,022 s each on 8 vCPUs (AMD EPYC, Intel Xeon).", "relaxations with a learned potential, and not DFT, 2 runs (179 atoms): 99 to 114 s each on one shared H100.", "rough r²SCAN relaxations of a search, in our DFT code, 38 runs (179 to 180 atoms): 8 to 43 s each on one H200.", "anneals by molecular dynamics, and relaxations with a learned potential, and not DFT, 2 runs (179 atoms): 383 s each on one shared H100.", "r²SCAN single points at the search's sites, with the search for lower states, in our DFT code, 7 runs (179 atoms): 60 to 104 s each on one H200.", "r²SCAN single points at the search's sites, with the search for lower states, in our DFT code (179 atoms): 12 s on one H100.", "r²SCAN relaxation and single point, in our DFT code, 10 runs (179 to 180 atoms): 11 to 16 s each on one H200.", "single points in HSE06, DD-PBE0, HISS, with the search for lower states, in our DFT code, 19 runs (179 to 180 atoms): 36 to 48 s each on one H200.", "HSE06 relaxation and single point, in our DFT code, 10 runs (179 to 180 atoms): 19 to 24 s each on one H200.", "single points in r²SCAN, HSE06, DD-PBE0, HISS, with the search for lower states, in our DFT code (180 atoms): 125 s on one H200.", "single points in HSE06, with the search for lower states, in our DFT code (180 atoms): 38 s on one H200.", "the whole cell's rough r²SCAN force constants, by finite differences, in our DFT code, 16 runs (179 atoms): 114 to 149 s each on one H200.", "r²SCAN saddle search and single point, in our DFT code, 9 runs (179 atoms): 12 to 18 s each on one H200.", "HSE06 saddle search and single point, in our DFT code, 9 runs (179 atoms): 27 to 53 s each on one H200.", "the molecule O₂ in each method, in our DFT code (2 atoms): 44 s on one H200.", "r²SCAN relaxation and single point, in our DFT code, 2 runs (179 to 180 atoms): 336 to 497 s each on 8 vCPUs (Intel Xeon).", "single points in HSE06, DD-PBE0, HISS, with the search for lower states, in our DFT code, 3 runs (179 to 180 atoms): 40 to 50 s each on one H100.", "HSE06 relaxation and single point, in our DFT code (179 atoms): 42 s on one H100.", "the whole cell's rough r²SCAN force constants, by finite differences, in our DFT code, 4 runs (179 to 180 atoms): 130 to 204 s each on one H100.", "r²SCAN saddle search and single point, in our DFT code (179 atoms): 525 s on 8 vCPUs (Intel Xeon).", "HSE06 saddle search and single point, in our DFT code (179 atoms): 29 s on one H100."]}